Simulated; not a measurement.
{"formula": "AlSe", "space_group": "R-3m", "property": "refractive index and optical absorption", "method": {"name": "r²SCAN+rVV10 by independent particles, moved to HSE06's gap, without excitons, local fields, phonons or spin–orbit coupling", "program": "dft", "known_error": "In our tests on 54 crystals with direct gaps over 1.2 eV, it missed the refractive index measured below the gap by 3% on average, while Abbe numbers were about a quarter too high, and absorption near the edge was often only half the measured."}, "notes": ["Local fields would lower the index and the absorption most for light polarised perpendicular to its layers. In our tests on four layered semiconductors, that index less the one within the layers was 0.2 to 0.6 too high, so a large birefringence may be half the real one, and a small one many times too small or of the wrong sign.", "The onsets share the error of HSE06's gap. In our tests on 150 semiconductors to which it gave 1 to 4 eV, HSE06 missed the measured gap by 0.3 eV on average, and was up to about 1 eV too narrow in ionic ones.", "Coordinates of k are in the reciprocal axes of the conventional cell.", "The remaining notes are on the crystal's structure and ground state.", "The gap in r²SCAN+rVV10 is typically 20 to 30% too narrow, by our tests."], "caution": "Some of these results are doubtful; see the notes after them.", "values": {"refractive_index_at_long_wavelengths": 2.48, "electronic_permittivity": 6.13, "refractive_index_at_589_nm": 2.64, "refractive_index_at_589_nm_by_polarisation": {"across c": 2.67, "along c": 2.58}, "birefringence_at_long_wavelengths": 0.093, "birefringence_at_589_nm": 0.09, "abbe_number": null, "onset_of_direct_absorption_at_1_per_μm_eV": 3.0, "onset_above_band_gap_eV": 1.17, "onset_of_direct_absorption_at_10_per_μm_eV": 3.51, "direct_absorption_at_589_nm_per_μm": 0, "efficiency_of_an_ideal_solar_cell_0.5_μm_thick_by_direct_absorption_percent": 3.2}, "structure": {"cell": {"a": 3.758, "c": 24.601}, "sites": [["Al", "6c", 0, 0, 0.0522], ["Se", "6c", 0, 0, 0.2348]], "relaxed_in": "r²SCAN+rVV10", "starting_structure": "a guess, made by putting other elements into a known structure and scaling its cell"}, "ground_state": {"method": "r²SCAN+rVV10", "program": "dft", "energy_above_hull_meV_per_atom": 17, "magnetic_order": "none"}, "notes_on_the_results": {"notes": ["Every transition is moved up by 0.30 eV, which makes the least direct gap 2.79 eV, as in HSE06. The band gap in HSE06 is 1.83 eV, and without phonons nothing is absorbed between the two.", "The transition across r²SCAN+rVV10's least direct gap, at the zone-boundary point k = (0, 0, 1.5), is allowed: its Kane energy 2|p|²/m is 2.82 eV, as a mean over polarisations (0.00 across c and 8.5 along c).", "Some polarisation reaches 1 per μm at 2.82 eV, and at 3.03 eV all of them do, a spread of 0.20 eV. By axis, it is first reached at 3.03 eV across c and 2.82 eV along c.", "Up to 10 eV, the mean ε₂, smoothed by 0.1 eV, has a peak of 14 at 6.1 eV.", "The mean index rises by 0.1499 from 656 to 486 nm, for an Abbe number of 11.0, which doesn't count, since with phonons the crystal would absorb some of that light across its indirect gap.", "Sunlight (AM1.5G) offers 18.8 mA/cm² above the band gap of 1.83 eV, of which a film 500 nm thick on a mirror, with no reflection at its front, absorbs 2.3 by direct transitions. With only the radiative loss of a perfect absorber with that gap, a film's efficiency would be 3.2%. With so indirect a gap a real film also absorbs with a phonon's help, as silicon does, and could be far more efficient.", "The remaining notes are on the crystal's structure and ground state.", "The crystal's relaxation moved far from the starting structure.", "Another structure of this formula, one built by analogy with a form of GaSe, in space group R3m, lies 5 meV per atom below the crystal."]}, "run_times": {"this_property": ["HSE06 single point with band energies (4 atoms, 196 k-points, bands at 2 k-points): 12 s on 16 vCPUs (AMD EPYC).", "r²SCAN+rVV10 single point with independent-particle optics (4 atoms, 200 k-points, 39 bands, k·p interpolation between the k-points): 22 s on 4 vCPUs (Intel Xeon).", "r²SCAN+rVV10 single point with independent-particle optics (4 atoms, 200 k-points, 1 k-point for the optics, 8 empty bands): 8 s on 4 vCPUs (AMD EPYC).", "Together these used 5.2 vCPU-minutes."]}}